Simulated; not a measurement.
{"formula": "Ba2DyNbO6", "space_group": "Fm-3m", "property": "relaxed structure and formation energy", "method": {"name": "r²SCAN", "program": "our DFT code", "known_error": "On compounds of trivalent lanthanides with 4f in the core in our tests, it missed measured volumes by 1.5% and five formation enthalpies by 0.1 eV per atom on average. Its competing phases and elements may have used any of our builds. Put on one zero, their energies agreed within 0.13 meV per atom in nine of ten, but about one magnetic run in fifty ended in another state."}, "notes": ["The hull is built from a list of measured and predicted phases of these elements, in the same method. Most of those were relaxed by a learned potential and then loosely by DFT, which in a few left the potential's cell as it was.", "The formation energy is relative to bcc Ba, hcp Dy (taken without spin, though weak 5d moments would lower that metal by about 20 meV per atom in r²SCAN with 4f frozen), bcc Nb and O₂ molecules.", "Dy is calculated as trivalent, with its 4f electrons held in the core, so their moment and levels are left out. Its PAW file is pslibrary's, regenerated with an added f projector that was set by agreement with VASP.", "Holding 4f in the core leaves false steps in formation energy from one lanthanide to the next. In our tests against measurement, and relative to La₂O₃, the sesquioxides in plain r²SCAN are bound too weakly by 0.4 eV for each Pr, 0.25 for Nd and 0.1 for Sm, and too strongly by up to 0.1 for Tb to Er and 0.2 for Tm. Gd's and Lu's, with 4f in the valence, are 0.15 and 0.2 too weak on that scale. The steps are smaller in alloys. The energy above the hull mostly cancels these steps. A frozen 4f shell overstates the lanthanides' contraction. In our r²SCAN tests against measured cells, insulators' volumes were typically 2% too large with Pr or Nd and 1 to 2% too small with Dy to Tm, against 0.5% too large with Y, La or Lu.", "The gap in r²SCAN is usually too narrow, but the 4f levels that are left out, above all Pr's and Tb's, can really lie inside a wide gap, and make the real one narrower still."], "caution": "Some of these results are doubtful; see the notes after them.", "values": {"formation_energy_eV_per_atom": -3.403, "energy_above_hull_meV_per_atom": 0, "band_gap_eV": 3.53, "gap_is_direct": true, "least_direct_gap_eV": 3.53, "density_g_per_cm3": 6.86, "volume_Å3_per_atom": 15.15, "magnetic_order_without_4f_moments": "none", "dimensions_of_bonding": 3, "is_polar": false, "nearest_neighbours_Å": {"Nb–O": 2.0, "Dy–O": 2.24, "Ba–O": 2.99}, "neighbours": {"Ba": "12 O at 2.99 Å [BaO₁₂ cuboctahedron]", "Dy": "6 O at 2.24 Å [DyO₆ octahedron]", "Nb": "6 O at 2.00 Å [NbO₆ octahedron]", "O": "1 Nb at 2.00 Å, 1 Dy at 2.24 Å and 4 Ba at 2.99 Å"}, "shortest_distances_of_other_pairs_Å": {"Ba–Dy": 3.66, "Ba–Nb": 3.66}, "lowest_mixture_of_other_formulas": [{"formula": "Ba4Nb2O9", "space_group": "P6_3/m", "share_of_atoms": 0.75, "formation_energy_eV_per_atom": -3.145, "structure_is_from": "the Materials Project"}, {"formula": "Dy2O3", "space_group": "Ia-3", "share_of_atoms": 0.25, "formation_energy_eV_per_atom": -3.911, "structure_is_from": "the Materials Project"}], "energy_above_that_mixture_meV_per_atom": -66}, "measured": ["Measured: density 6.89 g/cm³."], "structure": {"cell": {"a": 8.461}, "sites": [["Ba", "8c", 0.25, 0.25, 0.25], ["Dy", "4a", 0, 0, 0], ["Nb", "4b", 0.5, 0.5, 0.5], ["O", "24e", 0.2642, 0, 0]], "relaxed_in": "r²SCAN", "before_relaxation": {"source": "a calculated one from the Materials Project", "space_group": "Fm-3m", "cell": {"a": 8.56}, "sites": [["Ba", "8c", 0.25, 0.25, 0.25], ["Dy", "4a", 0, 0, 0], ["Nb", "4b", 0.5, 0.5, 0.5], ["O", "24e", 0.2631, 0, 0]]}}, "notes_on_the_results": {"notes": ["A learned potential took the relaxation's first steps, and DFT finished it. Its relaxation looked for no distortion of lower symmetry, except any that an order of spins or orbitals brings. A separate calculation of its harmonic phonons, in the same method, gave an imaginary mode. That may mean that the crystal would distort at 0 K. These values are for the structure as given.", "Through its 12 O, Ba shares faces with 6 Ba, 4 Dy and 4 Nb, and corners with 12 Ba. Through its 6 O, Dy shares faces with 8 Ba, and corners with 6 Nb. Through its 6 O, Nb shares faces with 8 Ba, and corners with 6 Dy.", "Another structure of this formula, one built by analogy with a form of Ba₂TbNbO₆, in space group I4/m, lies 2 meV per atom below the crystal, which counts as a tie, and has nearly the same volume.", "The relaxed crystal is itself among the listed phases, one from the Materials Project, and the Materials Project or the COD lists a sample in its space group.", "No moments survive from a start with parallel spins.", "The band gap is direct, at Γ."]}, "run_times": {"relaxation_and_ground_state": ["The learned potential PET-OMat, first guess at the structure, which DFT may not use (10 atoms): 10 s on 4 vCPUs (AMD EPYC).", "Our DFT code, r²SCAN single point, 2 runs (10 atoms): 6 s (7×7×7 k-mesh) and 8 s (4×4×4 k-mesh, spin-polarised) on 4 vCPUs (AMD EPYC).", "Our DFT code, r²SCAN relaxation (10 atoms, 4×4×4 k-mesh, 5 steps): 8 s on 4 vCPUs (AMD EPYC).", "Our DFT code, r²SCAN single point with band energies, 2 runs (10 atoms, 4×4×4 k-mesh): 6 s (bands at 2 k-points) and 11 s (bands at 32 k-points) on 4 vCPUs (AMD EPYC).", "Together these used 3.3 vCPU-minutes."]}}